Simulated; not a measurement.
{"formula": "SrCu3Au2", "space_group": "P6/mmm", "property": "optical response and colour of a metal", "method": {"name": "r²SCAN", "program": "dft", "known_error": "In our tests on 21 metals, its reflectance near 633 nm missed the measured one by 4 percentage points in the median, but by 19 to 28 in copper, TiN and AuAl₂, and in an earlier test by 38 in VN."}, "notes": ["The spectrum is that of independent particles, without local fields or spin–orbit coupling. The free electrons' damping isn't calculated, but taken as 0.1 eV. The transitions between bands are smeared by 0.1 eV, and their lifetimes, which would smooth peaks and dips, are left out.", "A reflectance is a flat surface's at normal incidence, and the colour is that of its mirror reflection in daylight. They and ε are means over polarisations. The film is free-standing and has that mean ε, and the sunlight is AM1.5G. The sphere is far smaller than the wavelength, and a value for a range is a mean over photon energy.", "r²SCAN puts the filled d bands of Cu and Au too high, so any transitions from them begin too low, in a true metal by some tenths of an eV.", "The lowest plasmon is taken as the first energy at which ε₁ rises through zero with an ε₂ under 2, or under 5 if that zero is sharp."], "structure": {"cell": {"a": 5.438, "c": 4.215}, "sites": [["Sr", "1a", 0, 0, 0], ["Cu", "3g", 0.5, 0, 0.5], ["Au", "2c", "1/3", "2/3", 0]], "relaxed_in": "r²SCAN", "starting_structure": "a calculated one from the Open Quantum Materials Database"}, "values": {"unscreened_plasma_energy_of_free_electrons_eV": 5.98, "least_unscreened_plasma_energy_over_polarisations_eV": 4.72, "polarisation_of_plasmon_and_onset": "along c", "lowest_plasmon_eV": null, "interband_onset_eV": null, "reflectance_percent": {"450 nm": 51, "550 nm": 58, "633 nm": 65, "650 nm": 67}, "permittivity_at_633_nm": {"ε1": -7.6, "ε2": 9.4}, "interband_ε2": {"0.5 eV": 76, "0.75 eV": 31, "1 eV": 17, "1.25 eV": 17, "1.5 eV": 14, "2 eV": 9.1, "3 eV": 7.3, "5 eV": 3.9}, "plasmonic_quality_−ε1/ε2_at_633_nm": 0.81, "colour_CIELAB": {"L*": 81, "a*": 0, "b*": 7, "C*": 7}, "sunlight_absorbed_by_an_opaque_piece_percent": 31, "daylight_through_a_10_nm_film_percent": 39, "width_of_hyperbolic_range_eV": 0.0, "absorption_of_a_small_sphere_in_water_um2_per_um3": {"400 to 700 nm": 28, "700 to 1350 nm": 4.5}, "mean_interband_ε2_from_800_to_2500_nm": 26}, "ground_state": {"method": "r²SCAN", "program": "dft", "energy_above_hull_meV_per_atom": 96, "magnetic_order": "none"}, "notes_on_the_results": {"notes": ["The free electrons' plasma energy is 5.98 eV (4.7 across c and 7.9 along c). The plasmon is given for light polarised along c, where the crystal conducts best. That polarisation's ε₁ first rises through zero at 6.72 eV, but with an ε₂ of 2.2 that is too damped to count as a plasmon. With such a loss a zero counts only if its width is under a fifth of its energy, and this one's width is 3.22 eV. That polarisation has no plasmon up to 22 eV.", "For light polarised along c, the ε₂ of the transitions between bands is already over 1 at 0.3 eV, the lowest energy that is looked at, so no onset is given.", "At 633 nm, by axis, ε is −6.3 + 11i across c and −10 + 5.4i along c. Depending on the polarisation, it reflects 58% across c and 77% along c, a contrast of 19 points.", "The absorption of a small sphere of it in water has no strong, clear peak between 0.5 and 5 eV, but rises to 92 μm² per μm³ by 5 eV. The sphere's plasmon needs ε₁ near −3.5 and a small ε₂.", "From 7.45 eV to 8 eV, the highest that is looked at, ε₁ is negative for one polarisation and positive for another, and that is the widest of several such stretches. But to count as hyperbolic it has to be larger in size than ε₂ in both, and no such range is 0.05 eV wide. Within that stretch it comes nearest at 7.72 eV, where ε is −0.72 + 3.0i across c and 0.63 + 1.9i along c."]}, "run_times": {"this_property": ["r²SCAN single point with independent-particle optics (6 atoms, 640 k-points, 92 bands, k·p interpolation between the k-points): 40 s on 4 vCPUs (AMD EPYC)."]}}